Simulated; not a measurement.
{"formula": "ZrRh3Ge2", "space_group": "P6_3/mmc", "property": "electric field gradients and quadrupole couplings", "method": {"name": "r²SCAN", "program": "dft", "known_error": "In our tests on 74 crystals, 83 quadrupole couplings of various elements lay typically 10% from the measured ones, and within 25% four times in five, though small ones can be far off."}, "notes": ["The gradients are for atoms at rest. Vzz is the tensor's principal value of largest size. A coupling is the size of eQVzz/h, for the isotope's tabulated quadrupole moment Q (Stone, IAEA, INDC(NDS)-0833, 2021). A site's number counts its element's sites in the structure's order."], "caution": "Some of these results are doubtful; see the notes after them.", "values": {"sites": {"Zr": {"Vzz_1e21_V_per_m2": -4.86, "asymmetry": 0.0, "isotope": "91Zr", "quadrupole_coupling_size_MHz": 20.7, "highest_NQR_line_MHz": 6.2}, "Rh1": {"Vzz_1e21_V_per_m2": null}, "Rh2": {"Vzz_1e21_V_per_m2": -1.79, "asymmetry": 0.0}, "Ge": {"Vzz_1e21_V_per_m2": 6.91, "asymmetry": 0.0, "Vzz_axis": "along c (towards a neighbouring Rh)", "isotope": "73Ge", "quadrupole_coupling_size_MHz": 32.8, "highest_NQR_line_MHz": 5.46}}}, "structure": {"cell": {"a": 4.252, "c": 11.72}, "sites": [["Zr", "2b", 0, 0, 0.25], ["Rh", "2a", 0, 0, 0], ["Rh", "4f", "1/3", "2/3", 0.1256], ["Ge", "4f", "1/3", "2/3", 0.5921]], "relaxed_in": "r²SCAN", "starting_structure": "a calculated one from the Alexandria database"}, "ground_state": {"method": "r²SCAN", "program": "dft", "energy_above_hull_meV_per_atom": 0, "magnetic_order": "none"}, "notes_on_the_results": {"notes": ["In 10²¹ V/m², Vzz comes out as −0.57 (asymmetry 0.00) at Rh1. That isn't given as a value, since it changes much with the k-points.", "By Löwdin's projections, Ge's p orbital along the axis of Vzz holds 0.90 electrons, and the two across it 1.00 each on average. These counts move charge from anions to cations, so they compare only between sites with like neighbours, and to about 0.03 electron. In our tests an imbalance of under 0.2 electron followed the gradient poorly.", "At Zr and Rh2, a coarser mesh of k-points may change the gradient by up to a quarter, or by 0.04 × 10²¹ V/m² where it is small."]}, "run_times": {"this_property": ["r²SCAN single point with electric field gradients (12 atoms, 1,350 k-points): 13 s on 16 vCPUs (AMD EPYC).", "r²SCAN single point with electric field gradients (12 atoms, 720 k-points): 20 s on 4 vCPUs (AMD EPYC).", "r²SCAN single point (12 atoms, 720 k-points): 33 s on 4 vCPUs (AMD EPYC).", "Together these used 7.0 vCPU-minutes."]}}